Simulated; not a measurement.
{"formula": "B6P", "space_group": "R-3m", "property": "an insulator's gap by self-consistent GW, with excitons in the screening", "method": {"name": "QSGW with the vertex, starting from the crystal as relaxed in r²SCAN", "program": "VASP 6.6.1; our DFT code", "as_run": ["QSGW with the vertex, by VASP on top of our DFT code's G₀W₀, on the structure that r²SCAN relaxed in our DFT code, without spin–orbit coupling or phonons. Starting from HSE06, the levels and orbitals are iterated in both G and the screening, first plainly and then with the attraction between electrons and holes in the screening."], "by_quantity": ["band gap, least direct gap: QSGW with the vertex"], "in_general": "Quasiparticle self-consistent GW, with a vertex that adds the attraction between electrons and holes to its screening, and so removes most of plain QSGW's excess. A like method missed measured gaps by 0.3 eV on average over 101 crystals (Großmann and colleagues, 2025). Spin–orbit coupling and phonons, which both narrow gaps, are left out. Our DFT code calculates the first step and VASP the further cycles. Our own scripts extrapolate the first step in plane waves and k-points, add the cycles' change, corrected for their coarse mesh, and interpolate onto denser bands."}, "notes": ["QSGW with the vertex, by VASP on top of our DFT code's G₀W₀, on the structure that r²SCAN relaxed in our DFT code, without spin–orbit coupling or phonons. Starting from HSE06, the levels and orbitals are iterated in both G and the screening, first plainly and then with the attraction between electrons and holes in the screening.", "The attraction between electrons and holes makes the electrons screen more strongly, and that is what narrows the gap."], "caution": "Some of these results are doubtful; see the notes after them.", "values": {"band_gap_by_QSGW_with_the_vertex_in_eV": 3.47, "least_direct_gap_by_QSGW_with_the_vertex_in_eV": 3.8}, "structure": {"cell": {"a": 5.98, "c": 11.829}, "sites": [["B", "18h", 0.1046, 0.8954, 0.3826], ["B", "18h", 0.1555, 0.8445, 0.5284], ["P", "6c", 0, 0, 0.0949]], "relaxed_in": "r²SCAN", "starting_structure": "a calculated one from the Materials Project"}, "notes_on_the_results": {"notes": ["Band gap by QSGW with the vertex: 3.47 eV, indirect, from the zone-boundary point k = (0, 0, 1.5) to the zone-boundary point k = (0.5, 0, 0.5). The least direct gap is 3.80 eV, at the zone-boundary point k = (0.5, 0, 0.5). Here k is in the reciprocal axes of the conventional cell.", "Between the two edge states HSE06 gives a gap of 3.22 eV, one step of GW from it gives 3.51, QSGW gives 3.66 and QSGW with the vertex gives 3.47."], "on_the_method": {"caveats": ["The vertex's step is from 16 k-points, with 23 filled bands and 27 empty ones. The numerical error is about ±0.21 eV, its largest part from interpolating between the mesh's k-points."], "uncertainty_of_the_calculation": {"band gap": "0.21 eV"}}}, "run_times": {"this_calculation": ["Our DFT code, G₀W₀@HSE06 quasiparticle energies with their ground state, 2 runs (14 atoms, 300 bands, 100 eV screening cutoff): 17 s (32 k-points) and 30 s (4×4×4 k-mesh) on 4 vCPUs (AMD EPYC).", "Our DFT code, G₀W₀@r²SCAN quasiparticle energies with their ground state, 3 runs (14 atoms, 4 k-points): from 4 s (300 bands, 100 eV screening cutoff) to 11 s (1,185 bands, 260 eV screening cutoff) on 4 vCPUs (AMD EPYC), summing to 21 s.", "Our DFT code, G₀W₀@r²SCAN quasiparticle energies with their ground state (14 atoms, 4 k-points, 2,241 bands, 400 eV screening cutoff): 13 s on 16 vCPUs (AMD EPYC).", "Our DFT code, r²SCAN single point with band energies (14 atoms, 80 k-points, bands at 8 k-points): 3 s on 4 vCPUs (AMD EPYC)."]}}